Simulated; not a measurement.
{"formula": "Sb2Se", "space_group": "P2_1/m", "property": "Mössbauer parameters", "of": {"nucleus": "121Sb"}, "method": {"name": "r²SCAN+rVV10", "program": "dft", "known_error": "These runs use's own PAW data, which differ from the ground state's."}, "notes": ["The parameters are for atoms at rest. Velocities are for the γ ray of 37.13 keV. The coupling is eQVzz, for the ground level's tabulated quadrupole moment Q of −543 mb (Stone, IAEA, INDC(NDS)-0833, 2021). A site's number counts its element's sites in the structure's order.", "Spin–orbit coupling is left out, which can move the gradients at and beside Sb. In our tests it moved some heavy elements' by next to nothing, and Bi's in Bi₂Se₃ by over half."], "caution": "The crystal's structure or ground state is in some doubt; see the notes after the results.", "structure": {"cell": {"a": 4.7, "b": 4.025, "c": 9.297, "beta": 93.02}, "sites": [["Sb", "2e", 0.0107, 0.25, 0.2215], ["Sb", "2e", 0.2937, 0.25, 0.5139], ["Se", "2e", 0.6909, 0.25, 0.8805]], "relaxed_in": "r²SCAN+rVV10", "starting_structure": "a calculated one from the Alexandria database"}, "values": {"sites": {"Sb1": {"isomer_shift_mm_per_s": -4.66, "quadrupole_coupling_mm_per_s": 8.97, "Vzz_1e21_V_per_m2": -20.5, "asymmetry": 0.37, "Vzz_axis": "at 69° to its shortest bond (to Se)"}, "Sb2": {"isomer_shift_mm_per_s": -1.94, "quadrupole_coupling_mm_per_s": 7.12, "Vzz_1e21_V_per_m2": -16.2, "asymmetry": 0.12, "Vzz_axis": "at 75° to its shortest bond (to Sb)"}}, "mean_isomer_shift_mm_per_s": -3.3}, "ground_state": {"method": "r²SCAN+rVV10", "program": "dft", "energy_above_hull_meV_per_atom": 75, "magnetic_order": "none"}, "notes_on_the_results": {"notes": ["By Löwdin's projections in the DFT code, Sb1's valence shell holds 1.86 s and 2.71 p electrons, of which the p orbital along the axis of Vzz holds 1.06 electrons, and the two across it 0.83 each on average; Sb2's valence shell holds 1.75 s and 3.24 p electrons, of which the p orbital along the axis of Vzz holds 1.22 electrons, and the two across it 1.01 each on average. These counts move charge from anions to cations, so they compare only between sites with like neighbours, and to about 0.03 electron. In our tests such counts followed large changes of a gradient, but not always those of about 10%. In a few test crystals an s electron was worth about −19 mm/s of shift, and a p electron +1.", "The isomer shift is against InSb, from the density at the nucleus by a straight line that is fitted to the measured shifts of 16 sites. How well it ranks similar crystals hasn't been tested.", "The remaining notes are on the crystal's structure and ground state.", "Another structure of this formula, one built by analogy with a form of Sb₂Te, in space group P-3m1, whose strongest bonds, judged by their lengths, form layers, lies 53 meV per atom below the crystal.", "The ground state's bands, in r²SCAN+rVV10, touch or overlap only slightly, and that functional can close a real gap."]}, "run_times": {"this_property": ["r²SCAN+rVV10 single point with electric field gradients (6 atoms, 2,340 k-points): 72 s on 16 vCPUs (Intel Xeon).", "r²SCAN+rVV10 single point with electric field gradients on a coarser k-mesh as a check (6 atoms, 1,100 k-points): 86 s on 4 vCPUs (Intel Xeon).", "r²SCAN+rVV10 single point (6 atoms, 216 k-points): 16 s on 4 vCPUs (AMD EPYC).", "Together these used 26 vCPU-minutes."]}}